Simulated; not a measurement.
{"material": "amorphous Tb₀.₇P₀.₃O₁.₁N₀.₄₇ on GaN", "family": "amorphous insulators on GaN and silicon carbide", "design": {"channel": "GaN", "host": "Tb", "guest": "P", "share": 0.3, "nitrogen": 0.3}, "what": "one cell of amorphous Tb₀.₇P₀.₃O₁.₁N₀.₄₇", "formula": "Tb28N18O45P12", "method": "Quenched from the melt with the learned potential PET-MAD, which also gave the vibrations, and relaxed with its cell in r²SCAN (our DFT code). The gap with vibrations is from one snapshot, so its difference from the gap at rest is noisy. A gap is at Γ. It passes over one filled level for every 20 anions, and up to as many empty ones that are spread over fewer than ten atoms. The optical permittivity is from r²SCAN in VASP.", "check_against_measurements": {"summary": "Barriers for holes were compared with 18 photoemission values from three groups, mostly of simple oxides on GaN. A change of insulator within one group's values was 0.63 eV off, against 1.03 eV for predicting no change, but among the metal oxides alone it was hardly better than predicting no change. Barriers for electrons failed the same check (1.6 eV off, no better than no change), and oxynitrides, the interface's own dipole and the other properties are unchecked.", "properties": {"barrier for holes": {"bar": "missed, with an error in a change of 0.63 eV, where 0.5 was allowed and predicting no change gives 1.03", "least_change_taken_as_resolved": "0.65 eV"}}, "failed": {"barrier for electrons": "an error in a change of 1.63 eV, against a bar of 0.50 and 1.60 for predicting no change"}}, "known_limit": "Against 12 measured cases on GaN and SiC, ten of this method's conduction edges were within about 0.8 eV, as often high as low. MgO's was about 3 eV too low, and that of an oxide of Al and Ti 1.5 eV too high. So a change in the barrier for electrons between insulators was no better than predicting none. Where our DFT code holds a lanthanide's 4f shell in the core, it uses pslibrary's PAW files with an added f projector. That projector was set by agreement with VASP, so a repeat in VASP isn't wholly independent.", "caveats": ["The learned potential treated Tb as Y. DFT has Tb with its 4f shell in the core, so the edges leave out any 4f levels.", "By our own rule, a cell is partly crystallised if its cations' strongest Bragg peak is over half a perfect crystal's. Glassy ones have 0.15 to 0.4 of it, and some lie between.", "The hybrid's gaps of these glasses can miss those of real films by about 2 eV either way. Silica's is 9.9 eV against a measured 8.9 (Afanas'ev and Stesmans, 2000), and MgO's barriers on GaN are 2.3 eV for holes and 0.1 for electrons, against a measured 1.2 and 2.8 (Supardan and colleagues, 2019)."], "quench_ps": 13.8, "partly_crystallised": false, "density_g_cm3": 6.589, "optical_permittivity_zz": 3.825, "gap_ev": {"r2scan": 3.402, "hse06": 4.213, "dielectric_dependent_pbe0": 5.035, "dielectric_dependent_pbe0_with_vibrations": 4.818}, "cations": {"P": {"anions_around": 4.0, "median_bond_angstrom": 1.579}, "Tb": {"anions_around": 6.571, "median_bond_angstrom": 2.353}}, "largest_force_left_ev_angstrom": 0.064, "structure_from_learned_potential": {"lattice_angstrom": [[11.305, 0.0, 0.0], [0.0, 11.305, 0.0], [0.0, 0.0, 11.305]], "sites_fractional": [["N", 0.0923, 0.9265, 0.2523], ["P", 0.3375, 0.0036, 0.5702], ["Tb", 0.0012, 0.3252, 0.8372], ["O", 0.6636, 0.0848, 0.4247], ["P", 0.9742, 0.0763, 0.0282], ["O", 0.2704, 0.0855, 0.6582], ["O", 0.2674, 0.5622, 0.6546], ["P", 0.2189, 0.1357, 0.9696], ["O", 0.5731, 0.7646, 0.6003], ["O", 0.5102, 0.2404, 0.9429], ["Tb", 0.3347, 0.1467, 0.2767], ["O", 0.7563, 0.5721, 0.0717], ["O", 0.8881, 0.6573, 0.27], ["O", 0.9545, 0.903, 0.8163], ["Tb", 0.2599, 0.3948, 0.0137], ["Tb", 0.0081, 0.3067, 0.2431], ["O", 0.5689, 0.6792, 0.9304], ["N", 0.6146, 0.8034, 0.1724], ["Tb", 0.9158, 0.8156, 0.6299], ["N", 0.4763, 0.2879, 0.6808], ["O", 0.1569, 0.4383, 0.1736], ["Tb", 0.5921, 0.235, 0.5293], ["O", 0.2604, 0.1893, 0.0876], ["Tb", 0.09, 0.13, 0.5413], ["N", 0.4294, 0.2812, 0.3973], ["O", 0.705, 0.3889, 0.608], ["O", 0.4122, 0.7154, 0.1994], ["O", 0.4112, 0.7, 0.7808], ["O", 0.8513, 0.9509, 0.2679], ["O", 0.4903, 0.8343, 0.372], ["Tb", 0.1265, 0.8438, 0.0732], ["Tb", 0.9142, 0.5907, 0.816], ["Tb", 0.3722, 0.4086, 0.5822], ["N", 0.1023, 0.4906, 0.925], ["O", 0.4689, 0.4784, 0.2592], ["O", 0.8392, 0.5477, 0.4607], ["O", 0.9843, 0.0572, 0.3987], ["Tb", 0.1641, 0.9413, 0.7839], ["N", 0.6439, 0.3849, 0.0508], ["Tb", 0.635, 0.8109, 0.7796], ["Tb", 0.5909, 0.9642, 0.033], ["O", 0.0685, 0.9449, 0.6035], ["N", 0.9489, 0.7277, 0.9806], ["O", 0.8807, 0.3979, 0.1169], ["O", 0.2455, 0.6951, 0.4328], ["Tb", 0.6667, 0.5851, 0.573], ["P", 0.4886, 0.8264, 0.2354], ["O", 0.758, 0.9297, 0.6496], ["Tb", 0.6301, 0.3516, 0.8001], ["Tb", 0.557, 0.5875, 0.1071], ["P", 0.5748, 0.2541, 0.0669], ["O", 0.2826, 0.0217, 0.4458], ["Tb", 0.6448, 0.9054, 0.4846], ["Tb", 0.0997, 0.5724, 0.5629], ["N", 0.9176, 0.1582, 0.9316], ["Tb", 0.4655, 0.1224, 0.7807], ["O", 0.669, 0.1683, 0.7373], ["O", 0.8701, 0.2725, 0.3686], ["Tb", 0.0196, 0.5634, 0.0923], ["Tb", 0.8077, 0.7916, 0.1507], ["N", 0.755, 0.8668, 0.9368], ["N", 0.938, 0.9368, 0.0451], ["N", 0.1666, 0.236, 0.3538], ["N", 0.392, 0.5355, 0.9456], ["Tb", 0.3939, 0.7002, 0.5684], ["P", 0.9805, 0.0074, 0.2707], ["O", 0.635, 0.3311, 0.326], ["O", 0.1824, 0.2474, 0.8958], ["P", 0.1686, 0.3499, 0.4326], ["O", 0.0465, 0.4186, 0.4234], ["Tb", 0.141, 0.8538, 0.4295], ["P", 0.7771, 0.4387, 0.0307], ["Tb", 0.752, 0.1561, 0.2752], ["P", 0.4766, 0.606, 0.8573], ["P", 0.502, 0.3452, 0.2926], ["Tb", 0.8805, 0.3607, 0.5388], ["N", 0.9676, 0.1199, 0.1717], ["O", 0.1523, 0.6792, 0.1634], ["N", 0.4697, 0.2738, 0.1687], ["O", 0.7868, 0.6818, 0.7085], ["P", 0.8771, 0.6689, 0.4057], ["O", 0.4702, 0.0285, 0.5784], ["N", 0.8201, 0.4259, 0.896], ["Tb", 0.2159, 0.6317, 0.8323], ["N", 0.1143, 0.0435, 0.9853], ["N", 0.6536, 0.1423, 0.098], ["O", 0.1818, 0.316, 0.5661], ["O", 0.0577, 0.6916, 0.7151], ["P", 0.8951, 0.854, 0.9353], ["O", 0.5368, 0.9575, 0.8541], ["O", 0.435, 0.9439, 0.1834], ["O", 0.209, 0.8097, 0.9008], ["O", 0.3046, 0.8776, 0.6116], ["Tb", 0.827, 0.0786, 0.7646], ["O", 0.2547, 0.4544, 0.4172], ["O", 0.3107, 0.0659, 0.8987], ["Tb", 0.2782, 0.5874, 0.2727], ["O", 0.5536, 0.5337, 0.7678], ["O", 0.7691, 0.7499, 0.4414], ["O", 0.9793, 0.4572, 0.6808], ["O", 0.95, 0.2017, 0.6601], ["O", 0.4901, 0.5457, 0.5162], ["N", 0.9924, 0.7207, 0.4661]]}, "structure_after_r2scan": {"lattice_angstrom": [[11.383, -0.053, 0.28], [-0.053, 11.602, 0.088], [0.28, 0.088, 11.064]], "sites_fractional": [["N", 0.0433, 0.9006, 0.2589], ["P", 0.3396, 0.0031, 0.5674], ["Tb", 0.0006, 0.3202, 0.832], ["O", 0.6472, 0.093, 0.4136], ["P", 0.967, 0.0735, 0.0303], ["O", 0.269, 0.0854, 0.654], ["O", 0.2697, 0.5748, 0.6509], ["P", 0.2119, 0.1332, 0.978], ["O", 0.5841, 0.7685, 0.5885], ["O", 0.5024, 0.243, 0.9426], ["Tb", 0.3369, 0.1603, 0.2854], ["O", 0.7812, 0.55, 0.0527], ["O", 0.9118, 0.6405, 0.2703], ["O", 0.9675, 0.904, 0.8219], ["Tb", 0.2517, 0.3943, 0.0064], ["Tb", 0.0118, 0.2974, 0.248], ["O", 0.5677, 0.6742, 0.9316], ["N", 0.6353, 0.7952, 0.1776], ["Tb", 0.9206, 0.8138, 0.6433], ["N", 0.4697, 0.2922, 0.6846], ["O", 0.1495, 0.4376, 0.1739], ["Tb", 0.5921, 0.2422, 0.527], ["O", 0.2505, 0.184, 0.0978], ["Tb", 0.0953, 0.1326, 0.5462], ["N", 0.4276, 0.2946, 0.4043], ["O", 0.6988, 0.3929, 0.6059], ["O", 0.4327, 0.7063, 0.1998], ["O", 0.4214, 0.7013, 0.7772], ["O", 0.8283, 0.9739, 0.2974], ["O", 0.4967, 0.8263, 0.3755], ["Tb", 0.1097, 0.839, 0.0693], ["Tb", 0.9038, 0.585, 0.8289], ["Tb", 0.3725, 0.4167, 0.5831], ["N", 0.0975, 0.4882, 0.9235], ["O", 0.4737, 0.4807, 0.2539], ["O", 0.8412, 0.5503, 0.4689], ["O", 0.9954, 0.0671, 0.3998], ["Tb", 0.1639, 0.9481, 0.7855], ["N", 0.6419, 0.3814, 0.0452], ["Tb", 0.6271, 0.8124, 0.7743], ["Tb", 0.6056, 0.9633, 0.0329], ["O", 0.0734, 0.9432, 0.5989], ["N", 0.9389, 0.7364, 0.9923], ["O", 0.8735, 0.3683, 0.1127], ["O", 0.251, 0.7017, 0.4187], ["Tb", 0.6665, 0.5861, 0.5782], ["P", 0.5041, 0.8159, 0.2361], ["O", 0.7647, 0.9313, 0.6372], ["Tb", 0.6221, 0.352, 0.8], ["Tb", 0.5826, 0.5878, 0.1101], ["P", 0.5687, 0.2547, 0.0635], ["O", 0.2903, 0.0202, 0.4394], ["Tb", 0.6633, 0.9116, 0.4687], ["Tb", 0.0995, 0.571, 0.5686], ["N", 0.9168, 0.152, 0.9302], ["Tb", 0.4627, 0.1223, 0.7794], ["O", 0.6655, 0.1717, 0.7277], ["O", 0.8643, 0.2732, 0.3742], ["Tb", 0.0142, 0.5587, 0.0992], ["Tb", 0.8294, 0.8028, 0.1932], ["N", 0.7578, 0.8811, 0.9075], ["N", 0.9175, 0.9413, 0.0514], ["N", 0.1703, 0.2425, 0.3636], ["N", 0.3834, 0.5359, 0.9417], ["Tb", 0.402, 0.7089, 0.5523], ["P", 0.9644, 0.0102, 0.2817], ["O", 0.634, 0.3386, 0.3181], ["O", 0.1754, 0.242, 0.9034], ["P", 0.1674, 0.3567, 0.4387], ["O", 0.0449, 0.4167, 0.4268], ["Tb", 0.1406, 0.8533, 0.4256], ["P", 0.7816, 0.4161, 0.0224], ["Tb", 0.7464, 0.1715, 0.2653], ["P", 0.4758, 0.6058, 0.857], ["P", 0.5017, 0.3522, 0.2914], ["Tb", 0.8783, 0.3592, 0.5475], ["N", 0.9617, 0.116, 0.1761], ["O", 0.1566, 0.6751, 0.1472], ["N", 0.4672, 0.2781, 0.1715], ["O", 0.7846, 0.6807, 0.7137], ["P", 0.8888, 0.6632, 0.4076], ["O", 0.4697, 0.0296, 0.5779], ["N", 0.8216, 0.4025, 0.8833], ["Tb", 0.2164, 0.6361, 0.8343], ["N", 0.1083, 0.0395, 0.9931], ["N", 0.6458, 0.1455, 0.0901], ["O", 0.1783, 0.3258, 0.5757], ["O", 0.0522, 0.6849, 0.7245], ["P", 0.8891, 0.8575, 0.9382], ["O", 0.5409, 0.9628, 0.856], ["O", 0.453, 0.9264, 0.1785], ["O", 0.2078, 0.8127, 0.8965], ["O", 0.306, 0.8802, 0.6124], ["Tb", 0.815, 0.0742, 0.7683], ["O", 0.2511, 0.4609, 0.4163], ["O", 0.3061, 0.0686, 0.9038], ["Tb", 0.2814, 0.59, 0.2612], ["O", 0.557, 0.5353, 0.7668], ["O", 0.783, 0.7502, 0.4111], ["O", 0.9746, 0.4597, 0.683], ["O", 0.9491, 0.202, 0.6615], ["O", 0.494, 0.5517, 0.5119], ["N", 0.9959, 0.7167, 0.4737]]}, "run_times": ["r²SCAN and HSE06 on the channel's crystal in our DFT code (4 atoms): 11 s on 16 vCPUs (Intel Xeon).", "melt, quench and vibrations of the glass with PET-MAD, 6 runs (103 atoms): 899 to 2,210 s each on 4 vCPUs (AMD EPYC, Intel Xeon).", "r²SCAN relaxation of the glass in our DFT code, 6 runs (103 atoms): 156 to 499 s each on 16 vCPUs (AMD EPYC, Intel Xeon).", "levels of the glass in our DFT code, once with HSE06 and twice with dielectric-dependent PBE0, 6 runs (103 atoms): 194 to 266 s each on 16 vCPUs (AMD EPYC).", "melt and quench of the insulator on the channel with PET-MAD, 10 runs (286 atoms): 1,397 to 1,764 s each on 16 vCPUs (AMD EPYC).", "r²SCAN relaxation of the stack in our DFT code, 10 runs (376 atoms): 423 to 1,496 s each on 16 vCPUs (AMD EPYC, Intel Xeon)."]}